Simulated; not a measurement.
{"formula": "Cu2O", "space_group": "Imma", "property": "a calculation that gave no result", "of": {"calculation": "the electrons' response", "settings": {"functional": "hse06"}}, "method": {"name": "the electrons' response in HSE06, for the crystal as relaxed in r²SCAN", "program": "dft"}, "notes": ["The remaining notes are on the crystal's structure and ground state.", "r²SCAN binds monovalent Cu in oxides too weakly against divalent Cu and the metal, by about 0.1 eV for each Cu atom in our test against measurement. So it makes Cu₂O unstable against CuO and Cu, though the real one is stable.", "r²SCAN puts Cu's and Ag's filled d levels too high, so such a compound's gap is typically 0.8 to 1.5 eV too narrow, and can close."], "caution": "The crystal's structure or ground state is in some doubt; see the notes after the results.", "structure": {"cell": {"a": 6.645, "b": 7.445, "c": 3.163}, "sites": [["Cu", "4a", 0, 0, 0], ["Cu", "4c", 0.25, 0.25, 0.25], ["O", "4e", 0, 0.25, 0.993]], "relaxed_in": "r²SCAN", "starting_structure": "a calculated one from the Open Quantum Materials Database"}, "ground_state": {"method": "r²SCAN", "program": "dft", "energy_above_hull_meV_per_atom": 148, "magnetic_order": "none"}, "notes_on_the_results": {"notes": ["The electrons, or their response, did not reach self-consistency.", "The remaining notes are on the crystal's structure and ground state.", "The crystal's relaxation began in space group Pnma with 12 atoms in the primitive cell, and ended within 0.03 Å of the higher symmetry of space group Imma.", "Another structure of this formula, a measured one (COD 9007497) in space group Pn-3m, lies 122 meV per atom below the crystal."]}, "run_times": {"this_calculation": ["HSE06 single point (6 atoms, 135 k-points): 9 s on 16 vCPUs (AMD EPYC).", "HSE06 DFPT permittivity and Born charges with their ground state, with its SCF unconverged, 2 runs (6 atoms, 135 k-points): 9 to 16 s each on 16 vCPUs (AMD EPYC).", "Together these used 9.1 vCPU-minutes."]}}